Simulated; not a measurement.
{"formula": "EuPSe3", "space_group": "P2_1/c", "property": "Bader charges", "method": {"name": "r²SCAN+rVV10, with Bader's analysis of the density", "program": "our DFT code", "known_error": "In our tests on over 100 crystals, our DFT code's and VASP's mean charges of an element differed by 0.01 e in the median, and by about 0.3 e at most, in perchlorates, where our DFT code's match a calculation with all the electrons."}, "notes": ["Sites are numbered by element in the order of the structure's list, and are given only where an element's atoms differ by 0.05 e or more.", "A Bader charge is not an oxidation state: in a salt it's usually smaller, and in an alloy it also counts how the atoms share the space.", "Our own script averages the atoms' charges, and gives any maximum of the density on a bond between two like atoms of a non-metal or metalloid to those atoms.", "The remaining notes are on the crystal's structure and ground state.", "r²SCAN can make the volume of a compound of divalent Eu 5% too small.", "r²SCAN puts europium's filled 4f states too high, so the real gap may be much wider than r²SCAN's.", "r²SCAN+rVV10 can choose the wrong magnetic order, or give one to a crystal that really has none."], "caution": "The crystal's structure or ground state is in some doubt; see the notes after the results.", "values": {"mean_charges_e": {"Eu": 1.5, "P": 0.4, "Se": -0.63}, "charges_of_unlike_sites_e": {"Se1": -0.66, "Se2": -0.63, "Se3": -0.61}, "mean_basin_volumes_Å3": {"Eu": 20.8, "P": 14.6, "Se": 31.1}}, "structure": {"cell": {"a": 6.888, "b": 7.744, "c": 11.709, "beta": 124.41}, "sites": [["Eu", "4e", 0.2101, 0.1127, 0.2509], ["P", "4e", 0.1273, 0.6057, 0.0642], ["Se", "4e", 0.1036, 0.1928, 0.9438], ["Se", "4e", 0.2824, 0.6973, 0.9546], ["Se", "4e", 0.378, 0.0075, 0.7679]], "relaxed_in": "r²SCAN+rVV10", "starting_structure": "a measured one from the Crystallography Open Database"}, "ground_state": {"method": "r²SCAN+rVV10", "program": "our DFT code", "energy_above_hull_meV_per_atom": 0, "magnetic_order": "ferromagnetic", "kind_of_order_is_decided_in_this_method": false}, "notes_on_the_results": {"notes": ["The remaining notes are on the crystal's structure and ground state.", "The magnetic order is undecided, since the lowest states are too close to rank with confidence."]}, "run_times": {"this_property": ["Our DFT code, r²SCAN+rVV10 single point with Bader charges (20 atoms, 72 k-points, spin-polarised): 95 s on 16 vCPUs (AMD EPYC)."]}}